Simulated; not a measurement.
{"formula": "AgIn4Ga", "space_group": "I4/mcm", "property": "relaxed structure and formation energy", "method": {"name": "r²SCAN", "program": "dft", "known_error": "On alloys and other crystals with few anions or none in our tests, it missed measured formation enthalpies by 0.05 eV per atom and volumes by 1.5% on average. Its competing phases and elements may have used any of our builds. Put on one zero, their energies agreed within 0.13 meV per atom in nine of ten, but about one magnetic run in fifty ended in another state."}, "notes": ["A learned potential took the relaxation's first steps, and DFT finished it. No distortion of lower symmetry was looked for, except any that an order of spins or orbitals brings, so the crystal may be unstable against one.", "The hull is built from a list of measured and predicted phases of these elements, in the same method. Most of those were relaxed by a learned potential and then loosely by DFT, which in a few left the potential's cell as it was.", "In our tests the cohesive energies of 22 transition metals missed by 0.4 eV per atom on average, and a compound carries its elements' errors in proportion.", "The states at the Fermi level are averaged over about 0.1 eV.", "The formation energy is relative to fcc Ag, tetragonal In and α-Ga.", "Our list of phases has no other structure of this formula, so none was compared."], "structure": {"cell": {"a": 6.888, "c": 11.884}, "sites": [["Ag", "4c", 0, 0, 0], ["In", "16l", 0.1556, 0.6556, 0.1312], ["Ga", "4a", 0, 0, 0.25]], "relaxed_in": "r²SCAN", "before_relaxation": {"source": "a calculated one from the Alexandria database", "space_group": "I4/mcm", "cell": {"a": 7.067, "c": 11.778}, "sites": [["Ag", "4c", 0, 0, 0], ["In", "16l", 0.1549, 0.6549, 0.1318], ["Ga", "4a", 0, 0, 0.25]]}}, "values": {"formation_energy_eV_per_atom": 0.026, "energy_above_hull_meV_per_atom": 59, "cohesive_energy_eV_per_atom": 2.52, "band_gap_eV": 0.0, "states_at_fermi_level_per_eV_per_atom": 0.37, "unenhanced_sommerfeld_coefficient_mJ_per_K2_per_mol_of_atoms": 0.88, "density_g_per_cm3": 7.5, "volume_Å3_per_atom": 23.5, "magnetic_order": "none", "dimensions_of_bonding": 3, "is_polar": false, "nearest_neighbours_Å": {"In–Ga": 2.96, "Ag–Ga": 2.97}, "neighbours": {"Ag": "2 Ga at 2.97 Å and 8 In at 3.03 Å", "In": "2 Ga at 2.96 Å, 5 In at 3.03 to 3.55 Å and 2 Ag at 3.03 Å", "Ga": "8 In at 2.96 Å and 2 Ag at 2.97 Å"}, "lowest_mixture_of_other_formulas": [{"formula": "Ag3In8Ga", "space_group": "Pm-3m", "share_of_atoms": 0.667, "formation_energy_eV_per_atom": -0.05, "structure_is_from": "Alexandria"}, {"formula": "In", "share_of_atoms": 0.222}, {"formula": "Ga", "share_of_atoms": 0.111}], "energy_above_that_mixture_meV_per_atom": 59}, "notes_on_the_results": {"notes": ["No moments survive from a start with parallel spins."]}, "run_times": {"relaxation_and_ground_state": ["The learned potential PET-MAD, first guess at the structure, which DFT may not use (12 atoms): 12 s on 4 vCPUs (Intel Xeon).", "r²SCAN single point, 4 runs (12 atoms): from 10 s (5×5×5 k-mesh, light settings) to 35 s (7×7×7 k-mesh) on 4 vCPUs (Intel Xeon), summing to 84 s.", "r²SCAN relaxation, 2 runs (12 atoms): 12 s (128 k-points, 7 steps) and 25 s (7×7×7 k-mesh, 14 steps) on 16 vCPUs (AMD EPYC).", "r²SCAN single point with band energies (12 atoms, 200 k-points, bands at 90 k-points): 10 s on 16 vCPUs (AMD EPYC).", "Together these used 19 vCPU-minutes."]}}